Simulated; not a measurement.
{"formula": "BaIrGa3", "space_group": "Imma", "property": "Mössbauer parameters", "of": {"nucleus": "193Ir"}, "method": {"name": "r²SCAN", "program": "dft", "known_error": "These runs use's own PAW data, which differ from the ground state's."}, "notes": ["Spin–orbit coupling is left out, which can move the gradients at and beside Ir. In our tests it moved some heavy elements' by next to nothing, and Bi's in Bi₂Se₃ by over half."], "structure": {"cell": {"a": 6.267, "b": 9.711, "c": 7.294}, "sites": [["Ba", "4e", 0, 0.25, 0.4039], ["Ir", "4a", 0, 0, 0], ["Ga", "4e", 0, 0.25, 0.9189], ["Ga", "8g", 0.25, 0.5528, 0.25]], "relaxed_in": "r²SCAN", "starting_structure": "a calculated one from the Open Quantum Materials Database"}, "values": {"sites": {"Ir": {"isomer_shift_mm_per_s": -0.03, "quadrupole_splitting_mm_per_s": -1.77, "Vzz_1e21_V_per_m2": -10.9, "asymmetry": 0.55, "Vzz_axis": "at 89° to its shortest bond (to Ga)"}}}, "ground_state": {"method": "r²SCAN", "program": "dft", "energy_above_hull_meV_per_atom": 0, "magnetic_order": "none"}, "notes_on_the_results": {"notes": ["The parameters are for atoms at rest. Velocities are for the γ ray of 73 keV. The splitting has the sign of eQVzz, for the ground level's tabulated quadrupole moment Q of +751 mb (Stone, IAEA, INDC(NDS)-0833, 2021).", "By Löwdin's projections in the DFT code, Ir's d orbitals hold 8.08 electrons, and dxy + dx²−y² − (dxz + dyz)/2 − dz² is −0.16, with z along the axis of Vzz. These counts move charge from anions to cations, so they compare only between sites with like neighbours, and to about 0.03 electron. A positive imbalance makes Vzz more positive, but uneven p orbitals, which aren't counted, often outweigh it.", "The isomer shift is against Ir metal, from the density at the nucleus by a straight line that is fitted to the measured shifts of 7 sites. So few sites make the known error itself unsure, and five of them are complex ions, which we calculated in salts of our own choice."]}, "run_times": {"this_property": ["r²SCAN single point with electric field gradients (10 atoms, 1,728 k-points): 2.5 min on 4 vCPUs (Intel Xeon).", "r²SCAN single point with electric field gradients on a coarser k-mesh as a check (10 atoms, 10×10×10 k-mesh): 25 s on 4 vCPUs (AMD EPYC).", "r²SCAN single point (10 atoms, 384 k-points): 39 s on 4 vCPUs (AMD EPYC).", "Together these used 14 vCPU-minutes."]}}